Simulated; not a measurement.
{"formula": "Zn2(SO3)(SO4)", "space_group": "P-1", "property": "elastic stiffness", "method": {"name": "r²SCAN, from the stresses under strains of about 1% with the atoms relaxed, at 0 K", "program": "dft", "known_error": "In our tests of r²SCAN on semiconductors and insulators without moments, the bulk modulus was typically 6% from the measured one (167 crystals), and the shear modulus 4%, mostly too high (57)."}, "notes": ["The constants are the independent ones, in Voigt's notation, with x along a and y in the plane of a and b.", "The first three moduli are a polycrystal's, as Hill's means of Reuss's and Voigt's bounds, and they give the sound speeds and the Debye temperature. The hydrostatic bulk modulus is a single crystal's, in the limit of zero pressure. The minimum conductivity is Cahill's estimate of what vibrations alone would carry in the same solid fully disordered, at high temperature, and isn't the crystal's.", "An elastically stable crystal can still have unstable vibrations.", "The remaining notes are on the crystal's structure and ground state.", "The gap in r²SCAN is typically 20 to 30% too narrow, by our tests."], "caution": "Some of these results are doubtful; see the notes after them.", "structure": {"cell": {"a": 5.606, "b": 5.762, "c": 9.116, "alpha": 75.12, "beta": 73.52, "gamma": 84.88}, "sites": [["Zn", "2i", 0.1187, 0.2476, 0.016], ["Zn", "2i", 0.2245, 0.1015, 0.534], ["S", "2i", 0.0064, 0.5241, 0.6906], ["S", "2i", 0.4826, 0.9539, 0.8113], ["O", "2i", 0.0268, 0.796, 0.5985], ["O", "2i", 0.0813, 0.5339, 0.8433], ["O", "2i", 0.2098, 0.9787, 0.9001], ["O", "2i", 0.2267, 0.3972, 0.6024], ["O", "2i", 0.387, 0.832, 0.2092], ["O", "2i", 0.408, 0.2626, 0.1034], ["O", "2i", 0.4747, 0.9124, 0.6554]], "relaxed_in": "r²SCAN", "starting_structure": "a calculated one from the Alexandria database"}, "values": {"bulk_modulus_GPa": 68.5, "shear_modulus_GPa": 25.8, "young_modulus_GPa": 68.8, "poisson_ratio": 0.33, "elastically_stable": true, "elastic_constants_GPa": {"C11": 73.4, "C12": 64.9, "C13": 49.9, "C22": 108, "C23": 59.0, "C33": 146, "C44": 36.0, "C55": 35.9, "C66": 25.4, "C14": 2.7, "C15": 4.0, "C16": -11.8, "C24": 0.8, "C25": 0.2, "C26": -14.2, "C34": 12.1, "C35": 20.6, "C36": -6.8, "C45": -8.5, "C46": -3.0, "C56": -1.9}, "density_g_per_cm3": 3.73, "hydrostatic_bulk_modulus_GPa": 61.9, "bulk_modulus_bounds_GPa": [61.9, 75.1], "shear_modulus_bounds_GPa": [21.9, 29.7], "universal_anisotropy_index": 2.0, "bulk_over_shear_modulus": 2.65, "young_moduli_along_x_y_z_GPa": [32.1, 46.2, 90.1], "linear_compressibilities_along_x_y_z_per_TPa": [11.4, 1.49, 3.32], "longitudinal_sound_speed_km_per_s": 5.25, "transverse_sound_speed_km_per_s": 2.63, "mean_sound_speed_km_per_s": 2.95, "debye_temperature_K": 379, "minimum_lattice_thermal_conductivity_W_per_m_K": 1.1}, "ground_state": {"method": "r²SCAN", "program": "dft", "energy_above_hull_meV_per_atom": 99, "magnetic_order": "none"}, "notes_on_the_results": {"notes": ["The crystal is so anisotropic that its polycrystal's shear modulus, and what follows from that, is only a rough guide."]}, "run_times": {"this_property": ["r²SCAN relaxation in a fixed cell for the elastic constants, 13 runs (22 atoms, 75 k-points): from 14 s (7 steps) to 31 s (8 steps) on 16 vCPUs (AMD EPYC), summing to 5.2 min."]}}